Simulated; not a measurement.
{"series": "C on O's site in different crystals, at a charge of −1, as a scatterer of heat", "what_changes": "the host, in order of its own conductivity", "about": "These values are gathered from the members' own records, and the series may have further members that aren't given here. A pair of members is compared in the methods that have both. The methods disagree on it if two put it in opposite orders, each by more than any stated margin, and it's otherwise too close to tell if one is within that margin. Signs are counted likewise. A percentage is null where the mean size is within the margin. Agreement between methods doesn't show that they're right.", "quantities": [{"quantity": "the thermal resistivity that 1e20 defects per cm³ add at 300 K, in m K/kW", "methods_and_checks": ["Each value is from VASP's force constants in that method, our T-matrix for one defect, and phono3py's Boltzmann equation, with our own sum over the three lowest branches. HSE06 and PBEsol take part of their force constants from r²SCAN, so the three aren't independent. Scattering by free carriers is left out, and for dopants that give them the measured added resistivity is typically four times r²SCAN's. For other impurities r²SCAN's is typically off by a factor of 1.6, either way. Both missed our pass mark of 1.5. Defects nearly always lower the conductivity, so the tally of signs says little here."], "members": [{"member": "In2O3", "r²SCAN": 8.7, "HSE06": 8.5, "PBEsol": 10.1}, {"member": "α-Ga2O3", "r²SCAN": 3.56, "HSE06": 3.74, "PBEsol": 3.86}, {"member": "β-Ga2O3", "note": "It's at 4i (0.4963, 0, 0.7561).", "r²SCAN": 3.05, "HSE06": 3.43, "PBEsol": 3.39}, {"member": "Al2O3", "r²SCAN": 1.93, "HSE06": 1.95, "PBEsol": 2.02}, {"member": "SnO2", "r²SCAN": 2.23, "HSE06": 2.1, "PBEsol": 2.86}, {"member": "rutile GeO2", "r²SCAN": 1.78, "HSE06": 1.74, "PBEsol": 2.14}], "agreement": {"all methods": {"on_each_member's_sign": {"agree": 6, "disagree": 0}, "on_each_pair's_order": {"agree": 14, "disagree": 1}}, "HSE06 against r²SCAN": {"on_each_member's_sign": {"agree": 6, "disagree": 0}, "on_each_pair's_order": {"agree": 15, "disagree": 0}, "mean_difference": 0.035, "mean_absolute_difference_as_percent_of_the_mean_size": 4.5, "mean_absolute_difference_in_changes_between_members_as_percent_of_their_mean_size": 9.7}, "PBEsol against r²SCAN": {"on_each_member's_sign": {"agree": 6, "disagree": 0}, "on_each_pair's_order": {"agree": 14, "disagree": 1}, "mean_difference": 0.52, "mean_absolute_difference_as_percent_of_the_mean_size": 14.7, "mean_absolute_difference_in_changes_between_members_as_percent_of_their_mean_size": 18.8}}}, {"quantity": "the fall in the conductivity, as a mean over directions, at 300 K with 1e20 defects per cm³, in per cent", "methods_and_checks": ["Each value is from VASP's force constants in that method, our T-matrix for one defect, and phono3py's Boltzmann equation, with our own sum over the three lowest branches. HSE06 and PBEsol take part of their force constants from r²SCAN, so the three aren't independent. Scattering by free carriers is left out, and for dopants that give them the measured added resistivity is typically four times r²SCAN's. For other impurities r²SCAN's is typically off by a factor of 1.6, either way. Both missed our pass mark of 1.5. Defects nearly always lower the conductivity, so the tally of signs says little here."], "members": [{"member": "In2O3", "r²SCAN": 10.1, "HSE06": 9.5, "PBEsol": 11.0}, {"member": "α-Ga2O3", "r²SCAN": 5.5, "HSE06": 5.2, "PBEsol": 5.5}, {"member": "β-Ga2O3", "note": "It's at 4i (0.4963, 0, 0.7561).", "r²SCAN": 5.5, "HSE06": 5.3, "PBEsol": 5.5}, {"member": "Al2O3", "r²SCAN": 7.0, "HSE06": 6.7, "PBEsol": 6.8}, {"member": "SnO2", "r²SCAN": 9.6, "HSE06": 9.1, "PBEsol": 9.9}, {"member": "rutile GeO2", "r²SCAN": 8.7, "HSE06": 8.2, "PBEsol": 8.8}], "agreement": {"margin": 1.0, "all methods": {"on_each_member's_sign": {"agree": 6, "disagree": 0}, "on_each_pair's_order": {"agree": 12, "disagree": 0, "too_close_to_tell": 3}}, "HSE06 against r²SCAN": {"on_each_member's_sign": {"agree": 6, "disagree": 0}, "on_each_pair's_order": {"agree": 12, "disagree": 0, "too_close_to_tell": 3}, "mean_difference": -0.4, "mean_absolute_difference_as_percent_of_the_mean_size": 5.2, "mean_absolute_difference_in_changes_between_members_as_percent_of_their_mean_size": 7.6}, "PBEsol against r²SCAN": {"on_each_member's_sign": {"agree": 6, "disagree": 0}, "on_each_pair's_order": {"agree": 12, "disagree": 0, "too_close_to_tell": 3}, "mean_difference": 0.183, "mean_absolute_difference_as_percent_of_the_mean_size": 3.2, "mean_absolute_difference_in_changes_between_members_as_percent_of_their_mean_size": 17.6}}}, {"quantity": "the guest's mean stiffness against being moved alone, as a change in per cent from that of the atom that it replaces", "methods_and_checks": ["Each value is from VASP's force constants in that method, our T-matrix for one defect, and phono3py's Boltzmann equation, with our own sum over the three lowest branches. HSE06 and PBEsol take part of their force constants from r²SCAN, so the three aren't independent. Scattering by free carriers is left out, and for dopants that give them the measured added resistivity is typically four times r²SCAN's. For other impurities r²SCAN's is typically off by a factor of 1.6, either way. Both missed our pass mark of 1.5."], "members": [{"member": "In2O3", "r²SCAN": 22.0, "HSE06": 23.0, "PBEsol": 20.0}, {"member": "α-Ga2O3", "r²SCAN": 26.0, "HSE06": 27.0, "PBEsol": 28.0}, {"member": "β-Ga2O3", "note": "It's at 4i (0.4963, 0, 0.7561).", "r²SCAN": 24.0, "HSE06": 26.0, "PBEsol": 27.0}, {"member": "Al2O3", "r²SCAN": 33.0, "HSE06": 33.0, "PBEsol": 33.0}, {"member": "SnO2", "r²SCAN": 29.0, "HSE06": 31.0, "PBEsol": 30.0}, {"member": "rutile GeO2", "r²SCAN": 34.0, "HSE06": 35.0, "PBEsol": 35.0}], "agreement": {"margin": 2.0, "all methods": {"on_each_member's_sign": {"agree": 6, "disagree": 0}, "on_each_pair's_order": {"agree": 10, "disagree": 0, "too_close_to_tell": 5}}, "HSE06 against r²SCAN": {"on_each_member's_sign": {"agree": 6, "disagree": 0}, "on_each_pair's_order": {"agree": 11, "disagree": 0, "too_close_to_tell": 4}, "mean_difference": 1.17, "mean_absolute_difference_as_percent_of_the_mean_size": 4.2, "mean_absolute_difference_in_changes_between_members_as_percent_of_their_mean_size": 14.4}, "PBEsol against r²SCAN": {"on_each_member's_sign": {"agree": 6, "disagree": 0}, "on_each_pair's_order": {"agree": 11, "disagree": 0, "too_close_to_tell": 4}, "mean_difference": 0.833, "mean_absolute_difference_as_percent_of_the_mean_size": 5.4, "mean_absolute_difference_in_changes_between_members_as_percent_of_their_mean_size": 34.4}}}]}